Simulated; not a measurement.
{"material": "amorphous ScTaO₄ on GaN", "family": "amorphous insulators on GaN and silicon carbide", "design": {"channel": "GaN", "host": "Sc", "guest": "Ta", "share": 0.5, "nitrogen": 0}, "what": "one periodic stack of amorphous ScTaO₄ and GaN(0001), with two interfaces", "formula": "Ga120Sc18Ta18H18N120O81", "method": "Quenched from the melt with the learned potential PET-MAD, and partly relaxed in r²SCAN with the channel's inner planes held. The barriers use this stack's line-up, HSE06 edges for the channel, and dielectric-dependent PBE0 edges for the vibrating glass. The channel is two mirrored halves, whose backs are capped with hydrogen and face each other across a gap.", "check_against_measurements": {"summary": "Barriers for holes were compared with 18 photoemission values from three groups, mostly of simple oxides on GaN. A change of insulator within one group's values was 0.63 eV off, against 1.03 eV for predicting no change, but among the metal oxides alone it was hardly better than predicting no change. Barriers for electrons failed the same check (1.6 eV off, no better than no change), and oxynitrides, the interface's own dipole and the other properties are unchecked.", "properties": {"barrier for holes": {"bar": "missed, with an error in a change of 0.63 eV, where 0.5 was allowed and predicting no change gives 1.03", "least_change_taken_as_resolved": "0.65 eV"}}, "failed": {"barrier for electrons": "an error in a change of 1.63 eV, against a bar of 0.50 and 1.60 for predicting no change"}}, "known_limit": "Against 12 measured cases on GaN and SiC, ten of this method's conduction edges were within about 0.8 eV, as often high as low. MgO's was about 3 eV too low, and that of an oxide of Al and Ti 1.5 eV too high. So a change in the barrier for electrons between insulators was no better than predicting none.", "caveats": ["By our own rule, a cell is partly crystallised if its cations' strongest Bragg peak is over half a perfect crystal's. Glassy ones have 0.15 to 0.4 of it, and some lie between.", "The hybrid's gaps of these glasses can miss those of real films by about 2 eV either way. Silica's is 9.9 eV against a measured 8.9 (Afanas'ev and Stesmans, 2000), and MgO's barriers on GaN are 2.3 eV for holes and 0.1 for electrons, against a measured 1.2 and 2.8 (Supardan and colleagues, 2019)."], "against_photoemission": "This very pair wasn't compared. In the check's Ta₂O₅ on GaN, the insulator's conduction edge over the channel's valence edge is 0.78 eV above one group's measured value, and the barrier for holes is 0.44 eV above one group's measured value. This design may miss by another amount.", "quench_ps": 13.8, "partly_crystallised": false, "strongest_bragg_peak_of_the_cations": 0.266, "barriers_ev": {"electrons": 1.192, "holes": 1.392}, "r2scan_gap_at_one_k_point_ev": 2.363, "largest_force_left_ev_angstrom": 0.065, "structure_from_learned_potential": {"lattice_angstrom": [[9.567, 5.524, 0.0], [-9.567, 5.524, 0.0], [0.0, 0.0, 46.512]], "sites_fractional": [["Ga", 0.9975, 0.4944, 0.6037], ["Ga", 0.1659, 0.8321, 0.6033], ["Ga", 0.9975, 0.996, 0.6034], ["Ga", 0.1628, 0.3311, 0.6041], ["Ga", 0.3311, 0.6637, 0.6046], ["Ga", 0.3302, 0.1646, 0.6007], ["Ga", 0.4984, 0.4982, 0.6041], ["Ga", 0.6647, 0.8301, 0.6033], ["Ga", 0.4991, 0.9947, 0.6055], ["Ga", 0.6666, 0.3326, 0.6019], ["Ga", 0.8301, 0.6624, 0.6023], ["Ga", 0.8322, 0.165, 0.6017], ["N", 0.1639, 0.663, 0.5904], ["N", 0.3354, 0.9988, 0.5895], ["N", 0.1637, 0.1663, 0.5892], ["N", 0.3315, 0.4973, 0.5903], ["N", 0.4975, 0.8291, 0.5898], ["N", 0.4987, 0.3329, 0.5891], ["N", 0.6628, 0.6637, 0.5893], ["N", 0.8312, 0.9968, 0.5894], ["N", 0.6629, 0.1628, 0.59], ["N", 0.8336, 0.4969, 0.5889], ["N", 0.9981, 0.8288, 0.5892], ["N", 0.9984, 0.3307, 0.5888], ["Ga", 0.1664, 0.666, 0.5481], ["Ga", 0.3341, 0.9995, 0.5476], ["Ga", 0.1658, 0.167, 0.5474], ["Ga", 0.3332, 0.4998, 0.5481], ["Ga", 0.4996, 0.8327, 0.5479], ["Ga", 0.5001, 0.3341, 0.5472], ["Ga", 0.6658, 0.6663, 0.5475], ["Ga", 0.8331, 0.9992, 0.5475], ["Ga", 0.6655, 0.1656, 0.5477], ["Ga", 0.834, 0.4998, 0.5472], ["Ga", 0.0, 0.8328, 0.5475], ["Ga", 0.0002, 0.3334, 0.5472], ["N", 0.0, 0.5, 0.5336], ["N", 0.1667, 0.8333, 0.5336], ["N", 0.0, 0.0, 0.5336], ["N", 0.1667, 0.3333, 0.5336], ["N", 0.3333, 0.6667, 0.5336], ["N", 0.3333, 0.1667, 0.5336], ["N", 0.5, 0.5, 0.5336], ["N", 0.6667, 0.8333, 0.5336], ["N", 0.5, 0.0, 0.5336], ["N", 0.6667, 0.3333, 0.5336], ["N", 0.8333, 0.6667, 0.5336], ["N", 0.8333, 0.1667, 0.5336], ["Ga", 0.0, 0.5, 0.4916], ["Ga", 0.1667, 0.8333, 0.4916], ["Ga", 0.0, 0.0, 0.4916], ["Ga", 0.1667, 0.3333, 0.4916], ["Ga", 0.3333, 0.6667, 0.4916], ["Ga", 0.3333, 0.1667, 0.4916], ["Ga", 0.5, 0.5, 0.4916], ["Ga", 0.6667, 0.8333, 0.4916], ["Ga", 0.5, 0.0, 0.4916], ["Ga", 0.6667, 0.3333, 0.4916], ["Ga", 0.8333, 0.6667, 0.4916], ["Ga", 0.8333, 0.1667, 0.4916], ["N", 0.1667, 0.6667, 0.4778], ["N", 0.3333, 1.0, 0.4778], ["N", 0.1667, 0.1667, 0.4778], ["N", 0.3333, 0.5, 0.4778], ["N", 0.5, 0.8333, 0.4778], ["N", 0.5, 0.3333, 0.4778], ["N", 0.6667, 0.6667, 0.4778], ["N", 0.8333, 1.0, 0.4778], ["N", 0.6667, 0.1667, 0.4778], ["N", 0.8333, 0.5, 0.4778], ["N", 0.0, 0.8333, 0.4778], ["N", 1.0, 0.3333, 0.4778], ["Ga", 0.1667, 0.6667, 0.4357], ["Ga", 0.3333, 1.0, 0.4357], ["Ga", 0.1667, 0.1667, 0.4357], ["Ga", 0.3333, 0.5, 0.4357], ["Ga", 0.5, 0.8333, 0.4357], ["Ga", 0.5, 0.3333, 0.4357], ["Ga", 0.6667, 0.6667, 0.4357], ["Ga", 0.8333, 1.0, 0.4357], ["Ga", 0.6667, 0.1667, 0.4357], ["Ga", 0.8333, 0.5, 0.4357], ["Ga", 0.0, 0.8333, 0.4357], ["Ga", 1.0, 0.3333, 0.4357], ["N", 0.0, 0.5, 0.422], ["N", 0.1667, 0.8333, 0.422], ["N", 0.0, 0.0, 0.422], ["N", 0.1667, 0.3333, 0.422], ["N", 0.3333, 0.6667, 0.422], ["N", 0.3333, 0.1667, 0.422], ["N", 0.5, 0.5, 0.422], ["N", 0.6667, 0.8333, 0.422], ["N", 0.5, 0.0, 0.422], ["N", 0.6667, 0.3333, 0.422], ["N", 0.8333, 0.6667, 0.422], ["N", 0.8333, 0.1667, 0.422], ["Ga", 0.0, 0.5, 0.3799], ["Ga", 0.1667, 0.8333, 0.3799], ["Ga", 0.0, 0.0, 0.3799], ["Ga", 0.1667, 0.3333, 0.3799], ["Ga", 0.3333, 0.6667, 0.3799], ["Ga", 0.3333, 0.1667, 0.3799], ["Ga", 0.5, 0.5, 0.3799], ["Ga", 0.6667, 0.8333, 0.3799], ["Ga", 0.5, 0.0, 0.3799], ["Ga", 0.6667, 0.3333, 0.3799], ["Ga", 0.8333, 0.6667, 0.3799], ["Ga", 0.8333, 0.1667, 0.3799], ["N", 0.1667, 0.6667, 0.3661], ["N", 0.3333, 1.0, 0.3661], ["N", 0.1667, 0.1667, 0.3661], ["N", 0.3333, 0.5, 0.3661], ["N", 0.5, 0.8333, 0.3661], ["N", 0.5, 0.3333, 0.3661], ["N", 0.6667, 0.6667, 0.3661], ["N", 0.8333, 1.0, 0.3661], ["N", 0.6667, 0.1667, 0.3661], ["N", 0.8333, 0.5, 0.3661], ["N", 0.0, 0.8333, 0.3661], ["N", 1.0, 0.3333, 0.3661], ["H", 0.3333, 1.0, 0.3442], ["H", 0.1667, 0.1667, 0.3442], ["H", 0.3333, 0.5, 0.3442], ["H", 0.5, 0.8333, 0.3442], ["H", 0.6667, 0.6667, 0.3442], ["H", 0.6667, 0.1667, 0.3442], ["H", 0.8333, 0.5, 0.3442], ["H", 0.0, 0.8333, 0.3442], ["H", 1.0, 0.3333, 0.3442], ["Ga", 0.9985, 0.4961, 0.9985], ["Ga", 0.1672, 0.8331, 0.0011], ["Ga", 0.9985, 0.9962, 0.0005], ["Ga", 0.1639, 0.3315, 0.0002], ["Ga", 0.3338, 0.6634, 0.9997], ["Ga", 0.3347, 0.1664, 0.0036], ["Ga", 0.4989, 0.4985, 0.0012], ["Ga", 0.6661, 0.8311, 0.9988], ["Ga", 0.5003, 0.9953, 0.9998], ["Ga", 0.6685, 0.335, 0.0004], ["Ga", 0.8368, 0.6655, 0.9983], ["Ga", 0.835, 0.1658, 0.9997], ["N", 0.1657, 0.6639, 0.0123], ["N", 0.335, 0.9981, 0.0148], ["N", 0.1654, 0.1654, 0.0135], ["N", 0.3313, 0.4964, 0.0145], ["N", 0.4988, 0.8295, 0.0136], ["N", 0.5014, 0.3337, 0.0149], ["N", 0.6687, 0.6646, 0.0127], ["N", 0.833, 0.9993, 0.014], ["N", 0.6666, 0.1649, 0.0125], ["N", 0.8363, 0.5002, 0.0139], ["N", 0.0002, 0.8314, 0.0143], ["N", 0.9993, 0.3324, 0.014], ["Ga", 0.1663, 0.6658, 0.0552], ["Ga", 0.3338, 0.9992, 0.0563], ["Ga", 0.1658, 0.1666, 0.0559], ["Ga", 0.333, 0.4995, 0.056], ["Ga", 0.5001, 0.8327, 0.0555], ["Ga", 0.501, 0.3342, 0.0564], ["Ga", 0.6676, 0.6669, 0.0551], ["Ga", 0.8331, 0.9999, 0.0556], ["Ga", 0.6669, 0.1664, 0.0552], ["Ga", 0.8343, 0.5007, 0.0555], ["Ga", 0.9996, 0.8327, 0.0559], ["Ga", 0.9997, 0.3334, 0.0557], ["N", 0.0, 0.5, 0.0696], ["N", 0.1667, 0.8333, 0.0696], ["N", 0.0, 0.0, 0.0696], ["N", 0.1667, 0.3333, 0.0696], ["N", 0.3333, 0.6667, 0.0696], ["N", 0.3333, 0.1667, 0.0696], ["N", 0.5, 0.5, 0.0696], ["N", 0.6667, 0.8333, 0.0696], ["N", 0.5, 0.0, 0.0696], ["N", 0.6667, 0.3333, 0.0696], ["N", 0.8333, 0.6667, 0.0696], ["N", 0.8333, 0.1667, 0.0696], ["Ga", 0.0, 0.5, 0.1117], ["Ga", 0.1667, 0.8333, 0.1117], ["Ga", 0.0, 0.0, 0.1117], ["Ga", 0.1667, 0.3333, 0.1117], ["Ga", 0.3333, 0.6667, 0.1117], ["Ga", 0.3333, 0.1667, 0.1117], ["Ga", 0.5, 0.5, 0.1117], ["Ga", 0.6667, 0.8333, 0.1117], ["Ga", 0.5, 0.0, 0.1117], ["Ga", 0.6667, 0.3333, 0.1117], ["Ga", 0.8333, 0.6667, 0.1117], ["Ga", 0.8333, 0.1667, 0.1117], ["N", 0.1667, 0.6667, 0.1254], ["N", 0.3333, 1.0, 0.1254], ["N", 0.1667, 0.1667, 0.1254], ["N", 0.3333, 0.5, 0.1254], ["N", 0.5, 0.8333, 0.1254], ["N", 0.5, 0.3333, 0.1254], ["N", 0.6667, 0.6667, 0.1254], ["N", 0.8333, 1.0, 0.1254], ["N", 0.6667, 0.1667, 0.1254], ["N", 0.8333, 0.5, 0.1254], ["N", 0.0, 0.8333, 0.1254], ["N", 1.0, 0.3333, 0.1254], ["Ga", 0.1667, 0.6667, 0.1675], ["Ga", 0.3333, 1.0, 0.1675], ["Ga", 0.1667, 0.1667, 0.1675], ["Ga", 0.3333, 0.5, 0.1675], ["Ga", 0.5, 0.8333, 0.1675], ["Ga", 0.5, 0.3333, 0.1675], ["Ga", 0.6667, 0.6667, 0.1675], ["Ga", 0.8333, 1.0, 0.1675], ["Ga", 0.6667, 0.1667, 0.1675], ["Ga", 0.8333, 0.5, 0.1675], ["Ga", 0.0, 0.8333, 0.1675], ["Ga", 1.0, 0.3333, 0.1675], ["N", 0.0, 0.5, 0.1813], ["N", 0.1667, 0.8333, 0.1813], ["N", 0.0, 0.0, 0.1813], ["N", 0.1667, 0.3333, 0.1813], ["N", 0.3333, 0.6667, 0.1813], ["N", 0.3333, 0.1667, 0.1813], ["N", 0.5, 0.5, 0.1813], ["N", 0.6667, 0.8333, 0.1813], ["N", 0.5, 0.0, 0.1813], ["N", 0.6667, 0.3333, 0.1813], ["N", 0.8333, 0.6667, 0.1813], ["N", 0.8333, 0.1667, 0.1813], ["Ga", 0.0, 0.5, 0.2234], ["Ga", 0.1667, 0.8333, 0.2234], ["Ga", 0.0, 0.0, 0.2234], ["Ga", 0.1667, 0.3333, 0.2234], ["Ga", 0.3333, 0.6667, 0.2234], ["Ga", 0.3333, 0.1667, 0.2234], ["Ga", 0.5, 0.5, 0.2234], ["Ga", 0.6667, 0.8333, 0.2234], ["Ga", 0.5, 0.0, 0.2234], ["Ga", 0.6667, 0.3333, 0.2234], ["Ga", 0.8333, 0.6667, 0.2234], ["Ga", 0.8333, 0.1667, 0.2234], ["N", 0.1667, 0.6667, 0.2371], ["N", 0.3333, 1.0, 0.2371], ["N", 0.1667, 0.1667, 0.2371], ["N", 0.3333, 0.5, 0.2371], ["N", 0.5, 0.8333, 0.2371], ["N", 0.5, 0.3333, 0.2371], ["N", 0.6667, 0.6667, 0.2371], ["N", 0.8333, 1.0, 0.2371], ["N", 0.6667, 0.1667, 0.2371], ["N", 0.8333, 0.5, 0.2371], ["N", 0.0, 0.8333, 0.2371], ["N", 1.0, 0.3333, 0.2371], ["H", 0.3333, 1.0, 0.259], ["H", 0.1667, 0.1667, 0.259], ["H", 0.3333, 0.5, 0.259], ["H", 0.5, 0.8333, 0.259], ["H", 0.6667, 0.6667, 0.259], ["H", 0.6667, 0.1667, 0.259], ["H", 0.8333, 0.5, 0.259], ["H", 0.0, 0.8333, 0.259], ["H", 1.0, 0.3333, 0.259], ["O", 0.3689, 0.3367, 0.692], ["Ta", 0.5064, 0.4224, 0.7239], ["O", 0.4986, 0.4053, 0.8045], ["O", 0.1366, 0.398, 0.6949], ["O", 0.4441, 0.7305, 0.8524], ["O", 0.4658, 0.4759, 0.9613], ["O", 0.9685, 0.4592, 0.6434], ["Sc", 0.8321, 0.9872, 0.9405], ["O", 0.6762, 0.8303, 0.6435], ["Ta", 0.9744, 0.3112, 0.6686], ["O", 0.6525, 0.3406, 0.6419], ["O", 0.1105, 0.8833, 0.8519], ["Sc", 0.2925, 0.1711, 0.8895], ["O", 0.4997, 0.9983, 0.754], ["O", 0.3293, 0.627, 0.9609], ["O", 0.3331, 0.3253, 0.9158], ["O", 0.8445, 0.5109, 0.7875], ["Sc", 0.0133, 0.8426, 0.9359], ["O", 0.8603, 0.3548, 0.6921], ["Ta", 0.8682, 0.4183, 0.8169], ["O", 0.4846, 0.1576, 0.6861], ["O", 0.2606, 0.4293, 0.8547], ["O", 0.6407, 0.4466, 0.6917], ["Sc", 0.8521, 0.693, 0.7719], ["O", 0.7798, 0.0139, 0.7586], ["Ta", 0.0608, 0.7161, 0.8714], ["O", 0.4672, 0.1621, 0.9138], ["O", 0.6764, 0.8498, 0.9604], ["O", 0.8352, 0.1667, 0.6418], ["O", 0.0626, 0.4401, 0.752], ["O", 0.5057, 0.7235, 0.7548], ["Sc", 0.634, 0.2652, 0.8826], ["O", 0.8527, 0.7043, 0.6914], ["O", 0.0168, 0.9911, 0.6415], ["O", 0.2946, 0.1112, 0.8159], ["O", 0.3465, 0.6963, 0.6993], ["O", 0.7107, 0.7254, 0.7951], ["O", 0.0566, 0.4354, 0.8214], ["O", 0.7143, 0.8646, 0.7005], ["O", 0.5577, 0.0807, 0.8635], ["Ta", 0.9823, 0.3249, 0.9316], ["Ta", 0.5219, 0.7718, 0.717], ["Sc", 0.8283, 0.4979, 0.9343], ["O", 0.6712, 0.3668, 0.9619], ["O", 0.8898, 0.1269, 0.6917], ["O", 0.1475, 0.3493, 0.6437], ["Ta", 0.0883, 0.2969, 0.8363], ["O", 0.8287, 0.2531, 0.7961], ["Sc", 0.6911, 0.6869, 0.6687], ["O", 0.2048, 0.8834, 0.6969], ["O", 0.9653, 0.1631, 0.9107], ["O", 0.0518, 0.1602, 0.7413], ["O", 0.8608, 0.172, 0.9596], ["O", 0.9678, 0.6759, 0.906], ["Sc", 0.5914, 0.9394, 0.8517], ["Ta", 0.9116, 0.0114, 0.722], ["O", 0.1953, 0.8556, 0.6424], ["O", 0.5589, 0.1614, 0.7976], ["Ta", 0.019, 0.7831, 0.7129], ["Sc", 0.695, 0.9955, 0.6662], ["O", 0.4314, 0.6113, 0.9065], ["Sc", 0.8181, 0.9267, 0.796], ["O", 0.8721, 0.671, 0.9593], ["O", 0.0772, 0.1713, 0.8077], ["O", 0.7995, 0.6312, 0.6408], ["O", 0.8959, 0.951, 0.8392], ["O", 0.3549, 0.1668, 0.9634], ["O", 0.0109, 0.6119, 0.6981], ["Sc", 0.1671, 0.3632, 0.7364], ["O", 0.9268, 0.2078, 0.8568], ["Ta", 0.3198, 0.4831, 0.9385], ["O", 0.8962, 0.8466, 0.7422], ["Ta", 0.4908, 0.2528, 0.8215], ["O", 0.4883, 0.4853, 0.6451], ["O", 0.9531, 0.5804, 0.8457], ["O", 0.8495, 0.3414, 0.9094], ["O", 0.4725, 0.98, 0.9599], ["O", 0.1607, 0.4566, 0.9108], ["O", 0.6523, 0.5517, 0.7499], ["Sc", 0.934, 0.4718, 0.7328], ["O", 0.998, 0.888, 0.7956], ["O", 0.5192, 0.6074, 0.6994], ["O", 0.0369, 0.9767, 0.6996], ["O", 0.3737, 0.4364, 0.7488], ["O", 0.9863, 0.978, 0.9611], ["Ta", 0.3465, 0.0204, 0.942], ["O", 0.4862, 0.2511, 0.7371], ["Sc", 0.8462, 0.5182, 0.6694], ["Ta", 0.3178, 0.5955, 0.8762], ["O", 0.3249, 0.6589, 0.6445], ["O", 0.2056, 0.9723, 0.9109], ["O", 0.9183, 0.9086, 0.9053], ["O", 0.9773, 0.4632, 0.9585], ["O", 0.9974, 0.6808, 0.7477], ["Ta", 0.5495, 0.1242, 0.7234], ["O", 0.7211, 0.9563, 0.8832], ["O", 0.5098, 0.9674, 0.6448], ["O", 0.1276, 0.139, 0.8619], ["O", 0.7235, 0.2288, 0.7407], ["O", 0.1534, 0.3416, 0.9598], ["Ta", 0.4928, 0.3066, 0.6636], ["O", 0.7009, 0.3463, 0.8389], ["O", 0.1808, 0.8656, 0.9612], ["O", 0.3329, 0.1738, 0.6414], ["O", 0.2116, 0.6912, 0.8786], ["O", 0.6639, 0.4343, 0.9076], ["Sc", 0.514, 0.3485, 0.9365], ["Ta", 0.6745, 0.0947, 0.7786], ["Sc", 0.3312, 0.8283, 0.668], ["O", 0.6648, 0.9732, 0.8095], ["Sc", 0.1648, 0.0039, 0.6637], ["O", 0.5496, 0.9631, 0.7013], ["Ta", 0.101, 0.0133, 0.8245], ["Sc", 0.5302, 0.5763, 0.7791], ["O", 0.454, 0.26, 0.8616], ["Ta", 0.9098, 0.029, 0.8779], ["Sc", 0.3192, 0.5048, 0.6697]]}, "structure_after_r2scan": {"lattice_angstrom": [[9.567, 5.524, 0.0], [-9.567, 5.524, 0.0], [0.0, 0.0, 46.512]], "sites_fractional": [["Ga", 0.9998, 0.4961, 0.6033], ["Ga", 0.1675, 0.8334, 0.6027], ["Ga", 0.0, 0.9974, 0.6032], ["Ga", 0.1648, 0.3315, 0.6034], ["Ga", 0.3331, 0.6646, 0.6048], ["Ga", 0.3337, 0.1661, 0.6011], ["Ga", 0.5004, 0.4991, 0.6033], ["Ga", 0.667, 0.8309, 0.6034], ["Ga", 0.5016, 0.9955, 0.606], ["Ga", 0.6687, 0.334, 0.6016], ["Ga", 0.8322, 0.6639, 0.6019], ["Ga", 0.8351, 0.1667, 0.6014], ["N", 0.1666, 0.6642, 0.5903], ["N", 0.3383, 0.0006, 0.5896], ["N", 0.1673, 0.1674, 0.5892], ["N", 0.333, 0.4987, 0.5901], ["N", 0.4994, 0.8301, 0.59], ["N", 0.5008, 0.3338, 0.5888], ["N", 0.6648, 0.6648, 0.5891], ["N", 0.8332, 0.9982, 0.5893], ["N", 0.6651, 0.1637, 0.5901], ["N", 0.8358, 0.4982, 0.5887], ["N", 0.0001, 0.8305, 0.5889], ["N", 0.0009, 0.3323, 0.5886], ["Ga", 0.1668, 0.6662, 0.548], ["Ga", 0.3348, 1.0, 0.5477], ["Ga", 0.1664, 0.1671, 0.5474], ["Ga", 0.3333, 0.5002, 0.548], ["Ga", 0.4997, 0.8329, 0.5481], ["Ga", 0.5001, 0.3339, 0.5471], ["Ga", 0.6661, 0.6666, 0.5474], ["Ga", 0.8333, 0.9993, 0.5475], ["Ga", 0.6655, 0.1654, 0.5478], ["Ga", 0.8342, 0.5001, 0.5471], ["Ga", 0.0002, 0.8331, 0.5474], ["Ga", 0.0005, 0.3336, 0.5471], ["N", 0.0, 0.5, 0.5336], ["N", 0.1667, 0.8333, 0.5336], ["N", 0.0, 0.0, 0.5336], ["N", 0.1667, 0.3333, 0.5336], ["N", 0.3333, 0.6667, 0.5336], ["N", 0.3333, 0.1667, 0.5336], ["N", 0.5, 0.5, 0.5336], ["N", 0.6667, 0.8333, 0.5336], ["N", 0.5, 0.0, 0.5336], ["N", 0.6667, 0.3333, 0.5336], ["N", 0.8333, 0.6667, 0.5336], ["N", 0.8333, 0.1667, 0.5336], ["Ga", 0.0, 0.5, 0.4916], ["Ga", 0.1667, 0.8333, 0.4916], ["Ga", 0.0, 0.0, 0.4916], ["Ga", 0.1667, 0.3333, 0.4916], ["Ga", 0.3333, 0.6667, 0.4916], ["Ga", 0.3333, 0.1667, 0.4916], ["Ga", 0.5, 0.5, 0.4916], ["Ga", 0.6667, 0.8333, 0.4916], ["Ga", 0.5, 0.0, 0.4916], ["Ga", 0.6667, 0.3333, 0.4916], ["Ga", 0.8333, 0.6667, 0.4916], ["Ga", 0.8333, 0.1667, 0.4916], ["N", 0.1667, 0.6667, 0.4778], ["N", 0.3333, 1.0, 0.4778], ["N", 0.1667, 0.1667, 0.4778], ["N", 0.3333, 0.5, 0.4778], ["N", 0.5, 0.8333, 0.4778], ["N", 0.5, 0.3333, 0.4778], ["N", 0.6667, 0.6667, 0.4778], ["N", 0.8333, 1.0, 0.4778], ["N", 0.6667, 0.1667, 0.4778], ["N", 0.8333, 0.5, 0.4778], ["N", 0.0, 0.8333, 0.4778], ["N", 1.0, 0.3333, 0.4778], ["Ga", 0.1667, 0.6667, 0.4357], ["Ga", 0.3333, 1.0, 0.4357], ["Ga", 0.1667, 0.1667, 0.4357], ["Ga", 0.3333, 0.5, 0.4357], ["Ga", 0.5, 0.8333, 0.4357], ["Ga", 0.5, 0.3333, 0.4357], ["Ga", 0.6667, 0.6667, 0.4357], ["Ga", 0.8333, 1.0, 0.4357], ["Ga", 0.6667, 0.1667, 0.4357], ["Ga", 0.8333, 0.5, 0.4357], ["Ga", 0.0, 0.8333, 0.4357], ["Ga", 1.0, 0.3333, 0.4357], ["N", 0.0, 0.5, 0.422], ["N", 0.1667, 0.8333, 0.422], ["N", 0.0, 0.0, 0.422], ["N", 0.1667, 0.3333, 0.422], ["N", 0.3333, 0.6667, 0.422], ["N", 0.3333, 0.1667, 0.422], ["N", 0.5, 0.5, 0.422], ["N", 0.6667, 0.8333, 0.422], ["N", 0.5, 0.0, 0.422], ["N", 0.6667, 0.3333, 0.422], ["N", 0.8333, 0.6667, 0.422], ["N", 0.8333, 0.1667, 0.422], ["Ga", 0.0, 0.5, 0.3799], ["Ga", 0.1667, 0.8333, 0.3799], ["Ga", 0.0, 0.0, 0.3799], ["Ga", 0.1667, 0.3333, 0.3799], ["Ga", 0.3333, 0.6667, 0.3799], ["Ga", 0.3333, 0.1667, 0.3799], ["Ga", 0.5, 0.5, 0.3799], ["Ga", 0.6667, 0.8333, 0.3799], ["Ga", 0.5, 0.0, 0.3799], ["Ga", 0.6667, 0.3333, 0.3799], ["Ga", 0.8333, 0.6667, 0.3799], ["Ga", 0.8333, 0.1667, 0.3799], ["N", 0.1667, 0.6667, 0.3661], ["N", 0.3333, 1.0, 0.3661], ["N", 0.1667, 0.1667, 0.3661], ["N", 0.3333, 0.5, 0.3661], ["N", 0.5, 0.8333, 0.3661], ["N", 0.5, 0.3333, 0.3661], ["N", 0.6667, 0.6667, 0.3661], ["N", 0.8333, 1.0, 0.3661], ["N", 0.6667, 0.1667, 0.3661], ["N", 0.8333, 0.5, 0.3661], ["N", 0.0, 0.8333, 0.3661], ["N", 1.0, 0.3333, 0.3661], ["H", 0.3333, 1.0, 0.3442], ["H", 0.1667, 0.1667, 0.3442], ["H", 0.3333, 0.5, 0.3442], ["H", 0.5, 0.8333, 0.3442], ["H", 0.6667, 0.6667, 0.3442], ["H", 0.6667, 0.1667, 0.3442], ["H", 0.8333, 0.5, 0.3442], ["H", 0.0, 0.8333, 0.3442], ["H", 1.0, 0.3333, 0.3442], ["Ga", 0.9986, 0.5005, 0.9991], ["Ga", 0.1664, 0.8371, 0.001], ["Ga", 0.9983, 0.0009, 0.0007], ["Ga", 0.1643, 0.3358, 0.0002], ["Ga", 0.3341, 0.6671, 0.0001], ["Ga", 0.3343, 0.1686, 0.0031], ["Ga", 0.4983, 0.502, 0.0015], ["Ga", 0.6666, 0.8359, 0.9986], ["Ga", 0.4995, 0.9981, 0.9996], ["Ga", 0.6686, 0.3387, 0.0007], ["Ga", 0.8358, 0.6697, 0.9992], ["Ga", 0.8355, 0.1705, 0.9998], ["N", 0.1661, 0.6684, 0.0125], ["N", 0.335, 0.0012, 0.0147], ["N", 0.1663, 0.1695, 0.0134], ["N", 0.3311, 0.4998, 0.0148], ["N", 0.4993, 0.8334, 0.0136], ["N", 0.5005, 0.3361, 0.0147], ["N", 0.6678, 0.6687, 0.0128], ["N", 0.8333, 0.0037, 0.0141], ["N", 0.666, 0.1677, 0.0125], ["N", 0.8362, 0.504, 0.0141], ["N", 0.0004, 0.8358, 0.0144], ["N", 0.9998, 0.3365, 0.0141], ["Ga", 0.1663, 0.6664, 0.0552], ["Ga", 0.3338, 0.9996, 0.0563], ["Ga", 0.166, 0.1671, 0.0558], ["Ga", 0.3328, 0.4998, 0.0561], ["Ga", 0.5002, 0.8333, 0.0555], ["Ga", 0.5006, 0.3342, 0.0563], ["Ga", 0.6675, 0.6676, 0.0552], ["Ga", 0.833, 0.0004, 0.0556], ["Ga", 0.6666, 0.1666, 0.0552], ["Ga", 0.8343, 0.5011, 0.0557], ["Ga", 0.9997, 0.8334, 0.0559], ["Ga", 0.9998, 0.3338, 0.0558], ["N", 0.0, 0.5, 0.0696], ["N", 0.1667, 0.8333, 0.0696], ["N", 0.0, 0.0, 0.0696], ["N", 0.1667, 0.3333, 0.0696], ["N", 0.3333, 0.6667, 0.0696], ["N", 0.3333, 0.1667, 0.0696], ["N", 0.5, 0.5, 0.0696], ["N", 0.6667, 0.8333, 0.0696], ["N", 0.5, 0.0, 0.0696], ["N", 0.6667, 0.3333, 0.0696], ["N", 0.8333, 0.6667, 0.0696], ["N", 0.8333, 0.1667, 0.0696], ["Ga", 0.0, 0.5, 0.1117], ["Ga", 0.1667, 0.8333, 0.1117], ["Ga", 0.0, 0.0, 0.1117], ["Ga", 0.1667, 0.3333, 0.1117], ["Ga", 0.3333, 0.6667, 0.1117], ["Ga", 0.3333, 0.1667, 0.1117], ["Ga", 0.5, 0.5, 0.1117], ["Ga", 0.6667, 0.8333, 0.1117], ["Ga", 0.5, 0.0, 0.1117], ["Ga", 0.6667, 0.3333, 0.1117], ["Ga", 0.8333, 0.6667, 0.1117], ["Ga", 0.8333, 0.1667, 0.1117], ["N", 0.1667, 0.6667, 0.1254], ["N", 0.3333, 1.0, 0.1254], ["N", 0.1667, 0.1667, 0.1254], ["N", 0.3333, 0.5, 0.1254], ["N", 0.5, 0.8333, 0.1254], ["N", 0.5, 0.3333, 0.1254], ["N", 0.6667, 0.6667, 0.1254], ["N", 0.8333, 1.0, 0.1254], ["N", 0.6667, 0.1667, 0.1254], ["N", 0.8333, 0.5, 0.1254], ["N", 0.0, 0.8333, 0.1254], ["N", 1.0, 0.3333, 0.1254], ["Ga", 0.1667, 0.6667, 0.1675], ["Ga", 0.3333, 1.0, 0.1675], ["Ga", 0.1667, 0.1667, 0.1675], ["Ga", 0.3333, 0.5, 0.1675], ["Ga", 0.5, 0.8333, 0.1675], ["Ga", 0.5, 0.3333, 0.1675], ["Ga", 0.6667, 0.6667, 0.1675], ["Ga", 0.8333, 1.0, 0.1675], ["Ga", 0.6667, 0.1667, 0.1675], ["Ga", 0.8333, 0.5, 0.1675], ["Ga", 0.0, 0.8333, 0.1675], ["Ga", 1.0, 0.3333, 0.1675], ["N", 0.0, 0.5, 0.1813], ["N", 0.1667, 0.8333, 0.1813], ["N", 0.0, 0.0, 0.1813], ["N", 0.1667, 0.3333, 0.1813], ["N", 0.3333, 0.6667, 0.1813], ["N", 0.3333, 0.1667, 0.1813], ["N", 0.5, 0.5, 0.1813], ["N", 0.6667, 0.8333, 0.1813], ["N", 0.5, 0.0, 0.1813], ["N", 0.6667, 0.3333, 0.1813], ["N", 0.8333, 0.6667, 0.1813], ["N", 0.8333, 0.1667, 0.1813], ["Ga", 0.0, 0.5, 0.2234], ["Ga", 0.1667, 0.8333, 0.2234], ["Ga", 0.0, 0.0, 0.2234], ["Ga", 0.1667, 0.3333, 0.2234], ["Ga", 0.3333, 0.6667, 0.2234], ["Ga", 0.3333, 0.1667, 0.2234], ["Ga", 0.5, 0.5, 0.2234], ["Ga", 0.6667, 0.8333, 0.2234], ["Ga", 0.5, 0.0, 0.2234], ["Ga", 0.6667, 0.3333, 0.2234], ["Ga", 0.8333, 0.6667, 0.2234], ["Ga", 0.8333, 0.1667, 0.2234], ["N", 0.1667, 0.6667, 0.2371], ["N", 0.3333, 1.0, 0.2371], ["N", 0.1667, 0.1667, 0.2371], ["N", 0.3333, 0.5, 0.2371], ["N", 0.5, 0.8333, 0.2371], ["N", 0.5, 0.3333, 0.2371], ["N", 0.6667, 0.6667, 0.2371], ["N", 0.8333, 1.0, 0.2371], ["N", 0.6667, 0.1667, 0.2371], ["N", 0.8333, 0.5, 0.2371], ["N", 0.0, 0.8333, 0.2371], ["N", 1.0, 0.3333, 0.2371], ["H", 0.3333, 1.0, 0.259], ["H", 0.1667, 0.1667, 0.259], ["H", 0.3333, 0.5, 0.259], ["H", 0.5, 0.8333, 0.259], ["H", 0.6667, 0.6667, 0.259], ["H", 0.6667, 0.1667, 0.259], ["H", 0.8333, 0.5, 0.259], ["H", 0.0, 0.8333, 0.259], ["H", 1.0, 0.3333, 0.259], ["O", 0.3836, 0.3494, 0.693], ["Ta", 0.533, 0.4486, 0.7237], ["O", 0.5209, 0.419, 0.8059], ["O", 0.1477, 0.4145, 0.6941], ["O", 0.4581, 0.758, 0.853], ["O", 0.4646, 0.4802, 0.9619], ["O", 0.9773, 0.4655, 0.6431], ["Sc", 0.8339, 0.0025, 0.9405], ["O", 0.6811, 0.8324, 0.6433], ["Ta", 0.9835, 0.3184, 0.6684], ["O", 0.6582, 0.3478, 0.6411], ["O", 0.1178, 0.9036, 0.8522], ["Sc", 0.3044, 0.1895, 0.8885], ["O", 0.5428, 0.0482, 0.7532], ["O", 0.3327, 0.6359, 0.9614], ["O", 0.3352, 0.3357, 0.9163], ["O", 0.8817, 0.5642, 0.7971], ["Sc", 0.0063, 0.8516, 0.9366], ["O", 0.8583, 0.3558, 0.6911], ["Ta", 0.9002, 0.4574, 0.8233], ["O", 0.5108, 0.1785, 0.6868], ["O", 0.2795, 0.4558, 0.8578], ["O", 0.6556, 0.4739, 0.689], ["Sc", 0.874, 0.7153, 0.773], ["O", 0.8076, 0.0404, 0.7599], ["Ta", 0.0913, 0.7582, 0.8775], ["O", 0.4637, 0.1661, 0.9134], ["O", 0.679, 0.862, 0.9605], ["O", 0.8445, 0.173, 0.6414], ["O", 0.0987, 0.4617, 0.7514], ["O", 0.5296, 0.7426, 0.7554], ["Sc", 0.6429, 0.2863, 0.8839], ["O", 0.8741, 0.7204, 0.6898], ["O", 0.0216, 0.9982, 0.6413], ["O", 0.3134, 0.1277, 0.8189], ["O", 0.375, 0.7429, 0.7019], ["O", 0.7265, 0.7427, 0.7954], ["O", 0.0884, 0.4696, 0.8234], ["O", 0.7373, 0.8746, 0.6999], ["O", 0.5486, 0.1121, 0.8573], ["Ta", 0.9855, 0.3398, 0.932], ["Ta", 0.5467, 0.7947, 0.7178], ["Sc", 0.829, 0.5103, 0.9352], ["O", 0.6711, 0.372, 0.9624], ["O", 0.9093, 0.1408, 0.6914], ["O", 0.1526, 0.3487, 0.6432], ["Ta", 0.1117, 0.3256, 0.8379], ["O", 0.8562, 0.2949, 0.7993], ["Sc", 0.7038, 0.6962, 0.6694], ["O", 0.2158, 0.8924, 0.6961], ["O", 0.9683, 0.1794, 0.9113], ["O", 0.0767, 0.1772, 0.7402], ["O", 0.8617, 0.1848, 0.9599], ["O", 0.9688, 0.6893, 0.9083], ["Sc", 0.5917, 0.97, 0.8492], ["Ta", 0.9329, 0.027, 0.7223], ["O", 0.1954, 0.8563, 0.6416], ["O", 0.5861, 0.1893, 0.7987], ["Ta", 0.0322, 0.7917, 0.7127], ["Sc", 0.7105, 0.0028, 0.6658], ["O", 0.4395, 0.628, 0.9079], ["Sc", 0.8273, 0.9436, 0.797], ["O", 0.8677, 0.681, 0.9601], ["O", 0.1094, 0.205, 0.8091], ["O", 0.8066, 0.6384, 0.6403], ["O", 0.9105, 0.9776, 0.8391], ["O", 0.3508, 0.1649, 0.9628], ["O", 0.0277, 0.6217, 0.6965], ["Sc", 0.1954, 0.3794, 0.7352], ["O", 0.9455, 0.237, 0.8572], ["Ta", 0.3214, 0.4925, 0.9386], ["O", 0.9203, 0.8616, 0.7416], ["Ta", 0.5106, 0.2676, 0.8244], ["O", 0.4875, 0.4848, 0.6439], ["O", 0.9952, 0.6075, 0.8535], ["O", 0.8496, 0.3533, 0.9102], ["O", 0.468, 0.982, 0.9596], ["O", 0.1632, 0.4714, 0.9121], ["O", 0.6763, 0.5759, 0.7501], ["Sc", 0.9644, 0.4827, 0.7311], ["O", 0.0138, 0.9173, 0.7954], ["O", 0.5286, 0.6236, 0.6995], ["O", 0.0529, 0.9895, 0.6993], ["O", 0.3978, 0.4518, 0.7494], ["O", 0.9871, 0.9918, 0.9613], ["Ta", 0.3428, 0.0189, 0.9409], ["O", 0.5367, 0.2898, 0.7358], ["Sc", 0.8591, 0.5303, 0.6687], ["Ta", 0.3339, 0.626, 0.8775], ["O", 0.3275, 0.6573, 0.645], ["O", 0.2008, 0.9597, 0.9088], ["O", 0.913, 0.9251, 0.9052], ["O", 0.9787, 0.4761, 0.9591], ["O", 0.9985, 0.6768, 0.7467], ["Ta", 0.6064, 0.1657, 0.7219], ["O", 0.7269, 0.9947, 0.8802], ["O", 0.5138, 0.9684, 0.6455], ["O", 0.1362, 0.1585, 0.8633], ["O", 0.7754, 0.2728, 0.7433], ["O", 0.1546, 0.351, 0.96], ["Ta", 0.502, 0.3147, 0.6638], ["O", 0.7252, 0.3748, 0.8429], ["O", 0.1762, 0.873, 0.9613], ["O", 0.3422, 0.1779, 0.642], ["O", 0.2437, 0.7341, 0.8857], ["O", 0.6624, 0.4443, 0.9092], ["Sc", 0.511, 0.351, 0.9378], ["Ta", 0.7125, 0.1398, 0.7797], ["Sc", 0.3305, 0.8279, 0.6671], ["O", 0.6864, 0.0052, 0.8099], ["Sc", 0.1696, 0.0069, 0.663], ["O", 0.605, 0.0029, 0.7032], ["Ta", 0.1171, 0.0377, 0.8251], ["Sc", 0.5488, 0.5892, 0.7801], ["O", 0.4705, 0.2961, 0.8638], ["Ta", 0.9147, 0.052, 0.8774], ["Sc", 0.3266, 0.4986, 0.6673]]}, "definitions": "The barrier for holes is the channel's valence edge less the insulator's, and that for electrons is the insulator's conduction edge less the channel's. By our own rule, the glass's valence edge passes over one filled level for every 20 anions, which in oxides usually puts it 0.2 to 0.7 eV under the highest, and with nitrogen can put it further. Its conduction edge passes over up to as many empty levels that are spread over fewer than ten atoms.", "run_times": ["r²SCAN and HSE06 on the channel's crystal (4 atoms): 11 s on 16 vCPUs (Intel Xeon).", "melt, quench and vibrations of the glass with PET-MAD, 6 runs (102 atoms): 1,487 to 1,581 s each on 4 vCPUs (AMD EPYC).", "r²SCAN relaxation of the glass in the DFT code, 6 runs (102 atoms): 207 to 460 s each on 16 vCPUs (AMD EPYC).", "levels of the glass in the DFT code, once with HSE06 and twice with dielectric-dependent PBE0, 6 runs (102 atoms): 228 to 411 s each on 16 vCPUs (AMD EPYC).", "melt and quench of the insulator on the channel with PET-MAD, 10 runs (285 atoms): 631 to 4,311 s each on 16 vCPUs (AMD EPYC, Intel Xeon).", "r²SCAN relaxation of the stack in the DFT code, 10 runs (375 atoms): 412 to 736 s each on 16 vCPUs (AMD EPYC, Intel Xeon)."]}